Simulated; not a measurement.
{"formula": "C10H4ClNO2S2", "space_group": "Pnma", "property": "band gap", "method": {"name": "HSE06, without phonons or spin–orbit coupling, but for the values that name the coupling", "program": "dft", "known_error": ""}, "notes": ["Coordinates of k are in the reciprocal axes of the conventional cell."], "structure": {"cell": {"a": 19.712, "b": 5.749, "c": 8.286}, "sites": [["C", "4c", 0.0074, 0.25, 0.0596], ["C", "4c", 0.0111, 0.25, 0.3962], ["C", "4c", 0.0692, 0.25, 0.1405], ["C", "4c", 0.0708, 0.25, 0.3083], ["C", "4c", 0.3174, 0.25, 0.1714], ["C", "4c", 0.3202, 0.25, 0.3488], ["C", "4c", 0.3819, 0.25, 0.4358], ["C", "4c", 0.3865, 0.25, 0.0851], ["C", "4c", 0.4469, 0.25, 0.3532], ["C", "4c", 0.4487, 0.25, 0.1832], ["H", "4c", 0.0059, 0.25, 0.9289], ["H", "4c", 0.012, 0.25, 0.527], ["H", "4c", 0.1158, 0.25, 0.0711], ["H", "4c", 0.1186, 0.25, 0.3724], ["O", "4c", 0.2644, 0.25, 0.0966], ["O", "4c", 0.3869, 0.25, 0.9383], ["N", "4c", 0.3772, 0.25, 0.5953], ["S", "4c", 0.2491, 0.25, 0.4589], ["S", "4c", 0.3028, 0.25, 0.6713], ["Cl", "4c", 0.148, 0.25, 0.7265]], "relaxed_in": "r²SCAN+rVV10", "starting_structure": "a measured one from the Crystallography Open Database"}, "values": {"band_gap_eV": 1.68, "gap_type": "indirect", "valence_top_at": "Γ", "conduction_bottom_at": "zone-boundary point k = (0, 0.5, 0.5)", "least_direct_gap_eV": 1.94, "least_direct_gap_at": "zone-boundary point k = (0, 0.5, 0.5)", "band_gap_with_spin_orbit_eV": 1.68}, "ground_state": {"method": "r²SCAN+rVV10", "program": "dft", "energy_above_hull_meV_per_atom": 330, "band_gap_eV": 1.16, "magnetic_order": "none"}, "notes_on_the_results": {"notes": ["Spin–orbit coupling doesn't change the gap in r²SCAN on this structure, and so is taken not to change HSE06's."]}, "run_times": {"this_property": ["HSE06 single point with band energies (80 atoms, 8 k-points, bands at 5 k-points): 69 s on 32 vCPUs (Intel Xeon).", "r²SCAN single point, 2 runs (80 atoms): 14 s (12 k-points) and 22 s (48 k-points) on 16 vCPUs (Intel Xeon).", "r²SCAN single point with band energies, 3 runs (80 atoms, 12 k-points): from 16 s (bands at 8 k-points) to 26 s (bands at 22 k-points) on 16 vCPUs (Intel Xeon), summing to 58 s.", "r²SCAN+SOC single point with band energies (80 atoms, 12 k-points, with a search for the band edges over many further k-points): 1.8 min on 16 vCPUs (Intel Xeon).", "Together these used 91 vCPU-minutes.", "Of these, the runs added for a study of the band edges with spin–orbit coupling (methods run: r²SCAN, r²SCAN+SOC) used 54 vCPU-minutes.", "A calculation may also rest on runs that weren't added for it."]}}